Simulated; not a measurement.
{"material": "amorphous Si₀.₉Ti₀.₁O₁.₇₁N₀.₁₉ on 4H-SiC", "family": "amorphous insulators on GaN and silicon carbide", "design": {"channel": "4H-SiC", "host": "Si", "guest": "Ti", "share": 0.1, "nitrogen": 0.1}, "what": "one periodic stack of amorphous Si₀.₉Ti₀.₁O₁.₇₁N₀.₁₉ and 4H-SiC(0001), with two interfaces", "formula": "Ti4C120H24N8O76Si154", "method": "Quenched from the melt with the learned potential PET-MAD, and partly relaxed in r²SCAN with the channel's inner planes held. The barriers use this stack's line-up, HSE06 edges for the channel, and dielectric-dependent PBE0 edges for the vibrating glass. The channel is two mirrored halves, whose backs are capped with hydrogen and face each other across a gap.", "check_against_measurements": {"summary": "Barriers for holes were compared with 18 photoemission values from three groups, mostly of simple oxides on GaN. A change of insulator within one group's values was 0.63 eV off, against 1.03 eV for predicting no change, but among the metal oxides alone it was hardly better than predicting no change. Barriers for electrons failed the same check (1.6 eV off, no better than no change), and oxynitrides, the interface's own dipole and the other properties are unchecked.", "properties": {"barrier for holes": {"bar": "missed, with an error in a change of 0.63 eV, where 0.5 was allowed and predicting no change gives 1.03", "least_change_taken_as_resolved": "0.65 eV"}}, "failed": {"barrier for electrons": "an error in a change of 1.63 eV, against a bar of 0.50 and 1.60 for predicting no change"}}, "caveats": ["The hybrid's gaps of these glasses can miss those of real films by about 2 eV either way. Silica's is 9.9 eV against a measured 8.9 (Afanas'ev and Stesmans, 2000), and MgO's barriers on GaN are 2.3 eV for holes and 0.1 for electrons, against a measured 1.2 and 2.8 (Supardan and colleagues, 2019)."], "caution": "Some of these results are doubtful; see the notes after them.", "against_photoemission": "This very pair wasn't compared. In the check's SiO₂ on 4H-SiC, the insulator's conduction edge over the channel's valence edge is 0.13 eV above one group's measured value, and the barrier for holes is 0.88 eV above one group's measured value. Nitrogen moves the valence edge, and this design may miss by another amount.", "quench_ps": 13.8, "barriers_ev": {"electrons": 3.055, "holes": 1.222}, "r2scan_gap_at_one_k_point_ev": 1.509, "largest_force_left_ev_angstrom": 0.067, "structure_from_learned_potential": {"lattice_angstrom": [[9.228, 5.328, 0.0], [-9.228, 5.328, 0.0], [0.0, 0.0, 46.093]], "sites_fractional": [["Si", 0.9969, 0.5054, 0.5932], ["Si", 0.1665, 0.8379, 0.5879], ["Si", 0.9949, 0.01, 0.5935], ["Si", 0.1697, 0.3418, 0.5946], ["Si", 0.3342, 0.6685, 0.5963], ["Si", 0.329, 0.173, 0.5987], ["Si", 0.5016, 0.5062, 0.5935], ["Si", 0.6623, 0.834, 0.5968], ["Si", 0.5044, 0.999, 0.5969], ["Si", 0.6625, 0.3364, 0.593], ["Si", 0.828, 0.6674, 0.5935], ["Si", 0.8324, 0.1819, 0.5976], ["C", 0.1671, 0.6704, 0.5815], ["C", 0.3355, 0.0058, 0.5839], ["C", 0.1664, 0.1717, 0.5812], ["C", 0.3343, 0.5053, 0.5805], ["C", 0.4973, 0.8332, 0.5814], ["C", 0.4942, 0.3337, 0.5818], ["C", 0.667, 0.6722, 0.5796], ["C", 0.8271, 0.0075, 0.5828], ["C", 0.6641, 0.1689, 0.5814], ["C", 0.8309, 0.5036, 0.5794], ["C", 0.9983, 0.8383, 0.5819], ["C", 0.0007, 0.339, 0.5814], ["Si", 0.1672, 0.6668, 0.5394], ["Si", 0.3348, 0.0021, 0.5403], ["Si", 0.1673, 0.1684, 0.5402], ["Si", 0.3339, 0.5013, 0.5399], ["Si", 0.5001, 0.8329, 0.5406], ["Si", 0.4981, 0.3328, 0.5403], ["Si", 0.6662, 0.6676, 0.5396], ["Si", 0.8314, 0.0021, 0.5409], ["Si", 0.6667, 0.1662, 0.5404], ["Si", 0.8323, 0.5001, 0.5392], ["Si", 0.9992, 0.834, 0.5394], ["Si", 0.9995, 0.3332, 0.5403], ["C", 0.1667, 0.5, 0.5264], ["C", 0.3333, 0.8333, 0.5264], ["C", 0.1667, 1.0, 0.5264], ["C", 0.3333, 0.3333, 0.5264], ["C", 0.5, 0.6667, 0.5264], ["C", 0.5, 0.1667, 0.5264], ["C", 0.6667, 0.5, 0.5264], ["C", 0.8333, 0.8333, 0.5264], ["C", 0.6667, 1.0, 0.5264], ["C", 0.8333, 0.3333, 0.5264], ["C", 0.0, 0.6667, 0.5264], ["C", 0.0, 0.1667, 0.5264], ["Si", 0.1667, 0.5, 0.4853], ["Si", 0.3333, 0.8333, 0.4853], ["Si", 0.1667, 1.0, 0.4853], ["Si", 0.3333, 0.3333, 0.4853], ["Si", 0.5, 0.6667, 0.4853], ["Si", 0.5, 0.1667, 0.4853], ["Si", 0.6667, 0.5, 0.4853], ["Si", 0.8333, 0.8333, 0.4853], ["Si", 0.6667, 1.0, 0.4853], ["Si", 0.8333, 0.3333, 0.4853], ["Si", 0.0, 0.6667, 0.4853], ["Si", 0.0, 0.1667, 0.4853], ["C", 0.1667, 0.6667, 0.4716], ["C", 0.3333, 0.0, 0.4716], ["C", 0.1667, 0.1667, 0.4716], ["C", 0.3333, 0.5, 0.4716], ["C", 0.5, 0.8333, 0.4716], ["C", 0.5, 0.3333, 0.4716], ["C", 0.6667, 0.6667, 0.4716], ["C", 0.8333, 0.0, 0.4716], ["C", 0.6667, 0.1667, 0.4716], ["C", 0.8333, 0.5, 0.4716], ["C", 0.0, 0.8333, 0.4716], ["C", 0.0, 0.3333, 0.4716], ["Si", 0.1667, 0.6667, 0.4307], ["Si", 0.3333, 0.0, 0.4307], ["Si", 0.1667, 0.1667, 0.4307], ["Si", 0.3333, 0.5, 0.4307], ["Si", 0.5, 0.8333, 0.4307], ["Si", 0.5, 0.3333, 0.4307], ["Si", 0.6667, 0.6667, 0.4307], ["Si", 0.8333, 0.0, 0.4307], ["Si", 0.6667, 0.1667, 0.4307], ["Si", 0.8333, 0.5, 0.4307], ["Si", 0.0, 0.8333, 0.4307], ["Si", 0.0, 0.3333, 0.4307], ["C", 1.0, 0.5, 0.4171], ["C", 0.1667, 0.8333, 0.4171], ["C", 0.0, 0.0, 0.4171], ["C", 0.1667, 0.3333, 0.4171], ["C", 0.3333, 0.6667, 0.4171], ["C", 0.3333, 0.1667, 0.4171], ["C", 0.5, 0.5, 0.4171], ["C", 0.6667, 0.8333, 0.4171], ["C", 0.5, 1.0, 0.4171], ["C", 0.6667, 0.3333, 0.4171], ["C", 0.8333, 0.6667, 0.4171], ["C", 0.8333, 0.1667, 0.4171], ["Si", 1.0, 0.5, 0.376], ["Si", 0.1667, 0.8333, 0.376], ["Si", 0.0, 0.0, 0.376], ["Si", 0.1667, 0.3333, 0.376], ["Si", 0.3333, 0.6667, 0.376], ["Si", 0.3333, 0.1667, 0.376], ["Si", 0.5, 0.5, 0.376], ["Si", 0.6667, 0.8333, 0.376], ["Si", 0.5, 1.0, 0.376], ["Si", 0.6667, 0.3333, 0.376], ["Si", 0.8333, 0.6667, 0.376], ["Si", 0.8333, 0.1667, 0.376], ["C", 0.1667, 0.6667, 0.3624], ["C", 0.3333, 0.0, 0.3624], ["C", 0.1667, 0.1667, 0.3624], ["C", 0.3333, 0.5, 0.3624], ["C", 0.5, 0.8333, 0.3624], ["C", 0.5, 0.3333, 0.3624], ["C", 0.6667, 0.6667, 0.3624], ["C", 0.8333, 0.0, 0.3624], ["C", 0.6667, 0.1667, 0.3624], ["C", 0.8333, 0.5, 0.3624], ["C", 0.0, 0.8333, 0.3624], ["C", 0.0, 0.3333, 0.3624], ["H", 0.1667, 0.6667, 0.3391], ["H", 0.3333, 0.0, 0.3391], ["H", 0.1667, 0.1667, 0.3391], ["H", 0.3333, 0.5, 0.3391], ["H", 0.5, 0.8333, 0.3391], ["H", 0.5, 0.3333, 0.3391], ["H", 0.6667, 0.6667, 0.3391], ["H", 0.8333, 0.0, 0.3391], ["H", 0.6667, 0.1667, 0.3391], ["H", 0.8333, 0.5, 0.3391], ["H", 0.0, 0.8333, 0.3391], ["H", 0.0, 0.3333, 0.3391], ["Si", 0.0026, 0.5025, 1.0], ["Si", 0.1678, 0.8305, 0.0017], ["Si", 0.0084, 0.0002, 0.0], ["Si", 0.1633, 0.3368, 0.0004], ["Si", 0.3487, 0.6763, 0.998], ["Si", 0.3335, 0.167, 0.0016], ["Si", 0.4985, 0.4972, 0.0003], ["Si", 0.6733, 0.8348, 0.002], ["Si", 0.5012, 0.0058, 0.0016], ["Si", 0.665, 0.3354, 0.0021], ["Si", 0.8394, 0.6675, 0.9992], ["Si", 0.8273, 0.1634, 0.9985], ["C", 0.1744, 0.6664, 0.0132], ["C", 0.3316, 0.0005, 0.0141], ["C", 0.1693, 0.1708, 0.0131], ["C", 0.3344, 0.5033, 0.0126], ["C", 0.5066, 0.8397, 0.014], ["C", 0.4972, 0.3323, 0.0148], ["C", 0.669, 0.6636, 0.0129], ["C", 0.8408, 0.0034, 0.0127], ["C", 0.6685, 0.1698, 0.0146], ["C", 0.8349, 0.501, 0.0135], ["C", 0.0016, 0.8329, 0.0143], ["C", 0.9948, 0.3319, 0.0127], ["Si", 0.1686, 0.6663, 0.0545], ["Si", 0.3329, 0.0002, 0.0552], ["Si", 0.1673, 0.1675, 0.0549], ["Si", 0.3334, 0.5011, 0.0543], ["Si", 0.5006, 0.8342, 0.0549], ["Si", 0.499, 0.3329, 0.0555], ["Si", 0.6673, 0.6657, 0.0545], ["Si", 0.835, 0.0011, 0.0544], ["Si", 0.6678, 0.1674, 0.0551], ["Si", 0.8338, 0.5004, 0.0547], ["Si", 0.9996, 0.8329, 0.055], ["Si", 0.9983, 0.333, 0.0544], ["C", 0.1667, 0.5, 0.0682], ["C", 0.3333, 0.8333, 0.0682], ["C", 0.1667, 1.0, 0.0682], ["C", 0.3333, 0.3333, 0.0682], ["C", 0.5, 0.6667, 0.0682], ["C", 0.5, 0.1667, 0.0682], ["C", 0.6667, 0.5, 0.0682], ["C", 0.8333, 0.8333, 0.0682], ["C", 0.6667, 1.0, 0.0682], ["C", 0.8333, 0.3333, 0.0682], ["C", 0.0, 0.6667, 0.0682], ["C", 0.0, 0.1667, 0.0682], ["Si", 0.1667, 0.5, 0.1093], ["Si", 0.3333, 0.8333, 0.1093], ["Si", 0.1667, 1.0, 0.1093], ["Si", 0.3333, 0.3333, 0.1093], ["Si", 0.5, 0.6667, 0.1093], ["Si", 0.5, 0.1667, 0.1093], ["Si", 0.6667, 0.5, 0.1093], ["Si", 0.8333, 0.8333, 0.1093], ["Si", 0.6667, 1.0, 0.1093], ["Si", 0.8333, 0.3333, 0.1093], ["Si", 0.0, 0.6667, 0.1093], ["Si", 0.0, 0.1667, 0.1093], ["C", 0.1667, 0.6667, 0.1229], ["C", 0.3333, 0.0, 0.1229], ["C", 0.1667, 0.1667, 0.1229], ["C", 0.3333, 0.5, 0.1229], ["C", 0.5, 0.8333, 0.1229], ["C", 0.5, 0.3333, 0.1229], ["C", 0.6667, 0.6667, 0.1229], ["C", 0.8333, 0.0, 0.1229], ["C", 0.6667, 0.1667, 0.1229], ["C", 0.8333, 0.5, 0.1229], ["C", 0.0, 0.8333, 0.1229], ["C", 0.0, 0.3333, 0.1229], ["Si", 0.1667, 0.6667, 0.1639], ["Si", 0.3333, 0.0, 0.1639], ["Si", 0.1667, 0.1667, 0.1639], ["Si", 0.3333, 0.5, 0.1639], ["Si", 0.5, 0.8333, 0.1639], ["Si", 0.5, 0.3333, 0.1639], ["Si", 0.6667, 0.6667, 0.1639], ["Si", 0.8333, 0.0, 0.1639], ["Si", 0.6667, 0.1667, 0.1639], ["Si", 0.8333, 0.5, 0.1639], ["Si", 0.0, 0.8333, 0.1639], ["Si", 0.0, 0.3333, 0.1639], ["C", 1.0, 0.5, 0.1774], ["C", 0.1667, 0.8333, 0.1774], ["C", 0.0, 0.0, 0.1774], ["C", 0.1667, 0.3333, 0.1774], ["C", 0.3333, 0.6667, 0.1774], ["C", 0.3333, 0.1667, 0.1774], ["C", 0.5, 0.5, 0.1774], ["C", 0.6667, 0.8333, 0.1774], ["C", 0.5, 1.0, 0.1774], ["C", 0.6667, 0.3333, 0.1774], ["C", 0.8333, 0.6667, 0.1774], ["C", 0.8333, 0.1667, 0.1774], ["Si", 1.0, 0.5, 0.2185], ["Si", 0.1667, 0.8333, 0.2185], ["Si", 0.0, 0.0, 0.2185], ["Si", 0.1667, 0.3333, 0.2185], ["Si", 0.3333, 0.6667, 0.2185], ["Si", 0.3333, 0.1667, 0.2185], ["Si", 0.5, 0.5, 0.2185], ["Si", 0.6667, 0.8333, 0.2185], ["Si", 0.5, 1.0, 0.2185], ["Si", 0.6667, 0.3333, 0.2185], ["Si", 0.8333, 0.6667, 0.2185], ["Si", 0.8333, 0.1667, 0.2185], ["C", 0.1667, 0.6667, 0.2322], ["C", 0.3333, 0.0, 0.2322], ["C", 0.1667, 0.1667, 0.2322], ["C", 0.3333, 0.5, 0.2322], ["C", 0.5, 0.8333, 0.2322], ["C", 0.5, 0.3333, 0.2322], ["C", 0.6667, 0.6667, 0.2322], ["C", 0.8333, 0.0, 0.2322], ["C", 0.6667, 0.1667, 0.2322], ["C", 0.8333, 0.5, 0.2322], ["C", 0.0, 0.8333, 0.2322], ["C", 0.0, 0.3333, 0.2322], ["H", 0.1667, 0.6667, 0.2554], ["H", 0.3333, 0.0, 0.2554], ["H", 0.1667, 0.1667, 0.2554], ["H", 0.3333, 0.5, 0.2554], ["H", 0.5, 0.8333, 0.2554], ["H", 0.5, 0.3333, 0.2554], ["H", 0.6667, 0.6667, 0.2554], ["H", 0.8333, 0.0, 0.2554], ["H", 0.6667, 0.1667, 0.2554], ["H", 0.8333, 0.5, 0.2554], ["H", 0.0, 0.8333, 0.2554], ["H", 0.0, 0.3333, 0.2554], ["O", 0.0783, 0.3982, 0.7755], ["O", 0.3512, 0.5974, 0.7719], ["Si", 0.1331, 0.2175, 0.8471], ["Si", 0.5837, 0.127, 0.7546], ["O", 0.1472, 0.1857, 0.9232], ["O", 0.993, 0.0244, 0.6284], ["O", 0.5528, 0.4247, 0.863], ["O", 0.4218, 0.1474, 0.8829], ["O", 0.5208, 0.5205, 0.6287], ["Si", 0.1538, 0.8327, 0.8952], ["O", 0.0016, 0.2208, 0.7166], ["O", 0.2721, 0.0242, 0.8378], ["O", 0.1644, 0.2805, 0.8146], ["O", 0.7237, 0.4888, 0.7218], ["O", 0.0256, 0.8272, 0.8111], ["Si", 0.4252, 0.2981, 0.8805], ["O", 0.0075, 0.5255, 0.9645], ["O", 0.4431, 0.6727, 0.6806], ["Ti", 0.6881, 0.0954, 0.8165], ["O", 0.183, 0.5646, 0.8706], ["Si", 0.5516, 0.7741, 0.9433], ["N", 0.6714, 0.6186, 0.6788], ["Si", 0.0949, 0.9263, 0.8392], ["O", 0.8718, 0.671, 0.9637], ["O", 0.2212, 0.7528, 0.824], ["O", 0.8362, 0.2309, 0.6326], ["Ti", 0.2643, 0.4955, 0.6596], ["O", 0.4709, 0.3574, 0.9152], ["O", 0.4294, 0.7168, 0.8404], ["O", 0.9792, 0.5094, 0.6282], ["O", 0.8887, 0.3999, 0.8735], ["O", 0.5976, 0.7362, 0.7885], ["O", 0.8808, 0.1835, 0.8042], ["Si", 0.8305, 0.3795, 0.643], ["O", 0.0325, 0.9784, 0.7184], ["Ti", 0.0542, 0.6745, 0.7986], ["O", 0.5783, 0.043, 0.7845], ["Si", 0.7097, 0.4085, 0.7926], ["Si", 0.0183, 0.6728, 0.9507], ["O", 0.338, 0.159, 0.9612], ["Si", 0.513, 0.1876, 0.9497], ["O", 0.5192, 0.9837, 0.6313], ["Si", 0.79, 0.5644, 0.6912], ["O", 0.1875, 0.3629, 0.6297], ["O", 0.1535, 0.6735, 0.7663], ["O", 0.9438, 0.7023, 0.6997], ["Si", 0.0443, 0.3878, 0.7115], ["N", 0.6513, 0.8097, 0.6337], ["Si", 0.8623, 0.4508, 0.8422], ["O", 0.4271, 0.0609, 0.7399], ["O", 0.6479, 0.6834, 0.8412], ["O", 0.3977, 0.7018, 0.9627], ["Si", 0.2841, 0.7158, 0.8519], ["O", 0.0835, 0.9039, 0.6638], ["O", 0.6805, 0.8315, 0.9671], ["Si", 0.0397, 0.2464, 0.7901], ["Si", 0.6468, 0.0693, 0.9425], ["Si", 0.5089, 0.6917, 0.7578], ["N", 0.3079, 0.853, 0.8779], ["Si", 0.1924, 0.5482, 0.7602], ["O", 0.4507, 0.9482, 0.6868], ["Si", 0.3771, 0.0192, 0.7064], ["O", 0.8124, 0.57, 0.8461], ["O", 0.9211, 0.4145, 0.7265], ["N", 0.6634, 0.3024, 0.7631], ["O", 0.6022, 0.9219, 0.9249], ["O", 0.6326, 0.3313, 0.9671], ["Si", 0.4627, 0.4902, 0.9308], ["Si", 0.1499, 0.3365, 0.9308], ["Si", 0.5815, 0.7661, 0.823], ["N", 0.3759, 0.4177, 0.6816], ["O", 0.3207, 0.6568, 0.6316], ["Si", 0.6748, 0.9592, 0.7231], ["O", 0.6828, 0.1121, 0.7295], ["O", 0.8107, 0.9653, 0.7395], ["O", 0.5334, 0.834, 0.7401], ["O", 0.6024, 0.4601, 0.8068], ["O", 0.0356, 0.2728, 0.8632], ["Si", 0.6507, 0.5374, 0.8385], ["O", 0.8171, 0.4449, 0.6736], ["N", 0.3027, 0.1643, 0.6358], ["O", 0.0545, 0.6915, 0.9166], ["O", 0.1402, 0.3324, 0.9658], ["O", 0.812, 0.6685, 0.6288], ["N", 0.8629, 0.5453, 0.7769], ["O", 0.7959, 0.1426, 0.9626], ["O", 0.0453, 0.0026, 0.965], ["Ti", 0.534, 0.87, 0.6627], ["O", 0.194, 0.9683, 0.9186], ["Si", 0.0629, 0.8702, 0.6988], ["O", 0.0888, 0.4332, 0.6775], ["Si", 0.5096, 0.576, 0.6963], ["O", 0.0387, 0.3692, 0.914], ["O", 0.0425, 0.0434, 0.8452], ["Si", 0.3337, 0.249, 0.6721], ["O", 0.2766, 0.2793, 0.8678], ["O", 0.6882, 0.9356, 0.8282], ["O", 0.6778, 0.3483, 0.6281], ["O", 0.5658, 0.6593, 0.9226], ["O", 0.0519, 0.1397, 0.7661], ["Si", 0.6668, 0.663, 0.6432], ["Si", 0.393, 0.0207, 0.859], ["O", 0.6836, 0.9336, 0.6887], ["Si", 0.1251, 0.0575, 0.6496], ["O", 0.5427, 0.0613, 0.8443], ["Si", 0.9804, 0.0794, 0.7345], ["O", 0.1558, 0.1659, 0.6763], ["O", 0.4004, 0.1702, 0.6916], ["O", 0.7333, 0.3223, 0.8217], ["O", 0.2123, 0.8909, 0.7106], ["O", 0.1561, 0.8131, 0.9665], ["O", 0.05, 0.8346, 0.8702], ["O", 0.3068, 0.4674, 0.9227], ["N", 0.5032, 0.034, 0.9653], ["O", 0.5305, 0.5982, 0.7315], ["Si", 0.1712, 0.0695, 0.9405], ["O", 0.4865, 0.4795, 0.9653], ["Si", 0.0437, 0.4098, 0.8793], ["Si", 0.8092, 0.445, 0.7451], ["O", 0.0044, 0.5159, 0.8233], ["O", 0.6142, 0.181, 0.9233], ["O", 0.1947, 0.5082, 0.7265]]}, "structure_after_r2scan": {"lattice_angstrom": [[9.228, 5.328, 0.0], [-9.228, 5.328, 0.0], [0.0, 0.0, 46.093]], "sites_fractional": [["Si", 0.9954, 0.5014, 0.5934], ["Si", 0.1661, 0.8348, 0.5883], ["Si", 0.9949, 0.0065, 0.5934], ["Si", 0.1693, 0.3382, 0.5946], ["Si", 0.3334, 0.6649, 0.5966], ["Si", 0.3278, 0.168, 0.5985], ["Si", 0.5015, 0.5027, 0.5934], ["Si", 0.6619, 0.8297, 0.5969], ["Si", 0.505, 0.9952, 0.597], ["Si", 0.6624, 0.3333, 0.593], ["Si", 0.8279, 0.6645, 0.5933], ["Si", 0.8318, 0.1777, 0.5973], ["C", 0.1659, 0.6673, 0.5816], ["C", 0.3355, 0.0025, 0.5837], ["C", 0.1657, 0.1686, 0.581], ["C", 0.3343, 0.5024, 0.5806], ["C", 0.497, 0.8297, 0.5813], ["C", 0.494, 0.3307, 0.5818], ["C", 0.6666, 0.669, 0.5794], ["C", 0.8269, 0.0041, 0.5827], ["C", 0.6637, 0.1661, 0.5812], ["C", 0.8306, 0.501, 0.5794], ["C", 0.9981, 0.8357, 0.5815], ["C", 0.0007, 0.3362, 0.5813], ["Si", 0.1671, 0.6663, 0.5396], ["Si", 0.3347, 0.0011, 0.5404], ["Si", 0.1672, 0.168, 0.5403], ["Si", 0.3341, 0.501, 0.5401], ["Si", 0.5, 0.8321, 0.5407], ["Si", 0.4979, 0.3322, 0.5405], ["Si", 0.6661, 0.6671, 0.5396], ["Si", 0.8312, 0.0015, 0.541], ["Si", 0.6665, 0.1656, 0.5405], ["Si", 0.8321, 0.4997, 0.5394], ["Si", 0.9992, 0.8335, 0.5394], ["Si", 0.9994, 0.3327, 0.5404], ["C", 0.1667, 0.5, 0.5264], ["C", 0.3333, 0.8333, 0.5264], ["C", 0.1667, 1.0, 0.5264], ["C", 0.3333, 0.3333, 0.5264], ["C", 0.5, 0.6667, 0.5264], ["C", 0.5, 0.1667, 0.5264], ["C", 0.6667, 0.5, 0.5264], ["C", 0.8333, 0.8333, 0.5264], ["C", 0.6667, 1.0, 0.5264], ["C", 0.8333, 0.3333, 0.5264], ["C", 0.0, 0.6667, 0.5264], ["C", 0.0, 0.1667, 0.5264], ["Si", 0.1667, 0.5, 0.4853], ["Si", 0.3333, 0.8333, 0.4853], ["Si", 0.1667, 1.0, 0.4853], ["Si", 0.3333, 0.3333, 0.4853], ["Si", 0.5, 0.6667, 0.4853], ["Si", 0.5, 0.1667, 0.4853], ["Si", 0.6667, 0.5, 0.4853], ["Si", 0.8333, 0.8333, 0.4853], ["Si", 0.6667, 1.0, 0.4853], ["Si", 0.8333, 0.3333, 0.4853], ["Si", 0.0, 0.6667, 0.4853], ["Si", 0.0, 0.1667, 0.4853], ["C", 0.1667, 0.6667, 0.4716], ["C", 0.3333, 0.0, 0.4716], ["C", 0.1667, 0.1667, 0.4716], ["C", 0.3333, 0.5, 0.4716], ["C", 0.5, 0.8333, 0.4716], ["C", 0.5, 0.3333, 0.4716], ["C", 0.6667, 0.6667, 0.4716], ["C", 0.8333, 0.0, 0.4716], ["C", 0.6667, 0.1667, 0.4716], ["C", 0.8333, 0.5, 0.4716], ["C", 0.0, 0.8333, 0.4716], ["C", 0.0, 0.3333, 0.4716], ["Si", 0.1667, 0.6667, 0.4307], ["Si", 0.3333, 0.0, 0.4307], ["Si", 0.1667, 0.1667, 0.4307], ["Si", 0.3333, 0.5, 0.4307], ["Si", 0.5, 0.8333, 0.4307], ["Si", 0.5, 0.3333, 0.4307], ["Si", 0.6667, 0.6667, 0.4307], ["Si", 0.8333, 0.0, 0.4307], ["Si", 0.6667, 0.1667, 0.4307], ["Si", 0.8333, 0.5, 0.4307], ["Si", 0.0, 0.8333, 0.4307], ["Si", 0.0, 0.3333, 0.4307], ["C", 1.0, 0.5, 0.4171], ["C", 0.1667, 0.8333, 0.4171], ["C", 0.0, 0.0, 0.4171], ["C", 0.1667, 0.3333, 0.4171], ["C", 0.3333, 0.6667, 0.4171], ["C", 0.3333, 0.1667, 0.4171], ["C", 0.5, 0.5, 0.4171], ["C", 0.6667, 0.8333, 0.4171], ["C", 0.5, 1.0, 0.4171], ["C", 0.6667, 0.3333, 0.4171], ["C", 0.8333, 0.6667, 0.4171], ["C", 0.8333, 0.1667, 0.4171], ["Si", 1.0, 0.5, 0.376], ["Si", 0.1667, 0.8333, 0.376], ["Si", 0.0, 0.0, 0.376], ["Si", 0.1667, 0.3333, 0.376], ["Si", 0.3333, 0.6667, 0.376], ["Si", 0.3333, 0.1667, 0.376], ["Si", 0.5, 0.5, 0.376], ["Si", 0.6667, 0.8333, 0.376], ["Si", 0.5, 1.0, 0.376], ["Si", 0.6667, 0.3333, 0.376], ["Si", 0.8333, 0.6667, 0.376], ["Si", 0.8333, 0.1667, 0.376], ["C", 0.1667, 0.6667, 0.3624], ["C", 0.3333, 0.0, 0.3624], ["C", 0.1667, 0.1667, 0.3624], ["C", 0.3333, 0.5, 0.3624], ["C", 0.5, 0.8333, 0.3624], ["C", 0.5, 0.3333, 0.3624], ["C", 0.6667, 0.6667, 0.3624], ["C", 0.8333, 0.0, 0.3624], ["C", 0.6667, 0.1667, 0.3624], ["C", 0.8333, 0.5, 0.3624], ["C", 0.0, 0.8333, 0.3624], ["C", 0.0, 0.3333, 0.3624], ["H", 0.1667, 0.6667, 0.3391], ["H", 0.3333, 0.0, 0.3391], ["H", 0.1667, 0.1667, 0.3391], ["H", 0.3333, 0.5, 0.3391], ["H", 0.5, 0.8333, 0.3391], ["H", 0.5, 0.3333, 0.3391], ["H", 0.6667, 0.6667, 0.3391], ["H", 0.8333, 0.0, 0.3391], ["H", 0.6667, 0.1667, 0.3391], ["H", 0.8333, 0.5, 0.3391], ["H", 0.0, 0.8333, 0.3391], ["H", 0.0, 0.3333, 0.3391], ["Si", 0.0024, 0.4987, 0.0], ["Si", 0.1671, 0.8273, 0.0015], ["Si", 0.0074, 0.9964, 0.9999], ["Si", 0.1646, 0.3327, 0.0001], ["Si", 0.348, 0.6722, 0.9976], ["Si", 0.3321, 0.1634, 0.0005], ["Si", 0.4984, 0.4936, 0.0008], ["Si", 0.6724, 0.8309, 0.0013], ["Si", 0.4998, 0.0065, 0.9996], ["Si", 0.6656, 0.3338, 0.0013], ["Si", 0.8393, 0.6645, 0.999], ["Si", 0.8262, 0.159, 0.9982], ["C", 0.1744, 0.6637, 0.0132], ["C", 0.3308, 0.9978, 0.0137], ["C", 0.1687, 0.1675, 0.0132], ["C", 0.3343, 0.5002, 0.0128], ["C", 0.5062, 0.8389, 0.013], ["C", 0.4971, 0.3286, 0.0145], ["C", 0.6687, 0.661, 0.0131], ["C", 0.8395, 0.9994, 0.0125], ["C", 0.6681, 0.1679, 0.0141], ["C", 0.8349, 0.4983, 0.0137], ["C", 0.0012, 0.8301, 0.0145], ["C", 0.9956, 0.3284, 0.0123], ["Si", 0.1689, 0.6659, 0.0543], ["Si", 0.3328, 0.9997, 0.0548], ["Si", 0.1673, 0.1668, 0.0546], ["Si", 0.3332, 0.5006, 0.0542], ["Si", 0.5005, 0.8345, 0.0542], ["Si", 0.4988, 0.332, 0.0551], ["Si", 0.6675, 0.6652, 0.0544], ["Si", 0.8348, 0.0004, 0.0542], ["Si", 0.6675, 0.167, 0.0546], ["Si", 0.8335, 0.4997, 0.0546], ["Si", 0.9995, 0.8324, 0.0549], ["Si", 0.9982, 0.3321, 0.0541], ["C", 0.1667, 0.5, 0.0682], ["C", 0.3333, 0.8333, 0.0682], ["C", 0.1667, 1.0, 0.0682], ["C", 0.3333, 0.3333, 0.0682], ["C", 0.5, 0.6667, 0.0682], ["C", 0.5, 0.1667, 0.0682], ["C", 0.6667, 0.5, 0.0682], ["C", 0.8333, 0.8333, 0.0682], ["C", 0.6667, 1.0, 0.0682], ["C", 0.8333, 0.3333, 0.0682], ["C", 0.0, 0.6667, 0.0682], ["C", 0.0, 0.1667, 0.0682], ["Si", 0.1667, 0.5, 0.1093], ["Si", 0.3333, 0.8333, 0.1093], ["Si", 0.1667, 1.0, 0.1093], ["Si", 0.3333, 0.3333, 0.1093], ["Si", 0.5, 0.6667, 0.1093], ["Si", 0.5, 0.1667, 0.1093], ["Si", 0.6667, 0.5, 0.1093], ["Si", 0.8333, 0.8333, 0.1093], ["Si", 0.6667, 1.0, 0.1093], ["Si", 0.8333, 0.3333, 0.1093], ["Si", 0.0, 0.6667, 0.1093], ["Si", 0.0, 0.1667, 0.1093], ["C", 0.1667, 0.6667, 0.1229], ["C", 0.3333, 0.0, 0.1229], ["C", 0.1667, 0.1667, 0.1229], ["C", 0.3333, 0.5, 0.1229], ["C", 0.5, 0.8333, 0.1229], ["C", 0.5, 0.3333, 0.1229], ["C", 0.6667, 0.6667, 0.1229], ["C", 0.8333, 0.0, 0.1229], ["C", 0.6667, 0.1667, 0.1229], ["C", 0.8333, 0.5, 0.1229], ["C", 0.0, 0.8333, 0.1229], ["C", 0.0, 0.3333, 0.1229], ["Si", 0.1667, 0.6667, 0.1639], ["Si", 0.3333, 0.0, 0.1639], ["Si", 0.1667, 0.1667, 0.1639], ["Si", 0.3333, 0.5, 0.1639], ["Si", 0.5, 0.8333, 0.1639], ["Si", 0.5, 0.3333, 0.1639], ["Si", 0.6667, 0.6667, 0.1639], ["Si", 0.8333, 0.0, 0.1639], ["Si", 0.6667, 0.1667, 0.1639], ["Si", 0.8333, 0.5, 0.1639], ["Si", 0.0, 0.8333, 0.1639], ["Si", 0.0, 0.3333, 0.1639], ["C", 1.0, 0.5, 0.1774], ["C", 0.1667, 0.8333, 0.1774], ["C", 0.0, 0.0, 0.1774], ["C", 0.1667, 0.3333, 0.1774], ["C", 0.3333, 0.6667, 0.1774], ["C", 0.3333, 0.1667, 0.1774], ["C", 0.5, 0.5, 0.1774], ["C", 0.6667, 0.8333, 0.1774], ["C", 0.5, 1.0, 0.1774], ["C", 0.6667, 0.3333, 0.1774], ["C", 0.8333, 0.6667, 0.1774], ["C", 0.8333, 0.1667, 0.1774], ["Si", 1.0, 0.5, 0.2185], ["Si", 0.1667, 0.8333, 0.2185], ["Si", 0.0, 0.0, 0.2185], ["Si", 0.1667, 0.3333, 0.2185], ["Si", 0.3333, 0.6667, 0.2185], ["Si", 0.3333, 0.1667, 0.2185], ["Si", 0.5, 0.5, 0.2185], ["Si", 0.6667, 0.8333, 0.2185], ["Si", 0.5, 1.0, 0.2185], ["Si", 0.6667, 0.3333, 0.2185], ["Si", 0.8333, 0.6667, 0.2185], ["Si", 0.8333, 0.1667, 0.2185], ["C", 0.1667, 0.6667, 0.2322], ["C", 0.3333, 0.0, 0.2322], ["C", 0.1667, 0.1667, 0.2322], ["C", 0.3333, 0.5, 0.2322], ["C", 0.5, 0.8333, 0.2322], ["C", 0.5, 0.3333, 0.2322], ["C", 0.6667, 0.6667, 0.2322], ["C", 0.8333, 0.0, 0.2322], ["C", 0.6667, 0.1667, 0.2322], ["C", 0.8333, 0.5, 0.2322], ["C", 0.0, 0.8333, 0.2322], ["C", 0.0, 0.3333, 0.2322], ["H", 0.1667, 0.6667, 0.2554], ["H", 0.3333, 0.0, 0.2554], ["H", 0.1667, 0.1667, 0.2554], ["H", 0.3333, 0.5, 0.2554], ["H", 0.5, 0.8333, 0.2554], ["H", 0.5, 0.3333, 0.2554], ["H", 0.6667, 0.6667, 0.2554], ["H", 0.8333, 0.0, 0.2554], ["H", 0.6667, 0.1667, 0.2554], ["H", 0.8333, 0.5, 0.2554], ["H", 0.0, 0.8333, 0.2554], ["H", 0.0, 0.3333, 0.2554], ["O", 0.0792, 0.3755, 0.7759], ["O", 0.3496, 0.5821, 0.7722], ["Si", 0.1449, 0.1996, 0.8478], ["Si", 0.5811, 0.1041, 0.7551], ["O", 0.1409, 0.1655, 0.9225], ["O", 0.9913, 0.0151, 0.6283], ["O", 0.5705, 0.415, 0.869], ["O", 0.4334, 0.1256, 0.8838], ["O", 0.5226, 0.5148, 0.6285], ["Si", 0.1578, 0.8174, 0.8957], ["O", 0.0019, 0.2036, 0.7176], ["O", 0.282, 0.0029, 0.8383], ["O", 0.172, 0.2654, 0.8155], ["O", 0.7233, 0.474, 0.7229], ["O", 0.0305, 0.8082, 0.8112], ["Si", 0.4361, 0.275, 0.8818], ["O", 0.0067, 0.5186, 0.9646], ["O", 0.4425, 0.6591, 0.6803], ["Ti", 0.6913, 0.0679, 0.8167], ["O", 0.1857, 0.5431, 0.8716], ["Si", 0.5509, 0.7629, 0.9428], ["N", 0.6696, 0.6047, 0.6789], ["Si", 0.1041, 0.9068, 0.8391], ["O", 0.8712, 0.6653, 0.9636], ["O", 0.2184, 0.7274, 0.8254], ["O", 0.8346, 0.2231, 0.6324], ["Ti", 0.2608, 0.485, 0.6598], ["O", 0.4798, 0.3267, 0.9195], ["O", 0.4303, 0.6927, 0.8406], ["O", 0.9763, 0.5013, 0.6284], ["O", 0.8903, 0.3692, 0.8731], ["O", 0.5958, 0.7034, 0.7888], ["O", 0.8861, 0.1602, 0.8058], ["Si", 0.8287, 0.3703, 0.6434], ["O", 0.0408, 0.9669, 0.7187], ["Ti", 0.0509, 0.6495, 0.7997], ["O", 0.5799, 0.0207, 0.7849], ["Si", 0.7039, 0.3799, 0.794], ["Si", 0.0168, 0.6648, 0.9508], ["O", 0.3308, 0.153, 0.9616], ["Si", 0.5255, 0.205, 0.9457], ["O", 0.5231, 0.9774, 0.6311], ["Si", 0.7874, 0.5504, 0.6923], ["O", 0.1871, 0.3558, 0.6296], ["O", 0.1466, 0.65, 0.7671], ["O", 0.9413, 0.6891, 0.7002], ["Si", 0.0407, 0.3695, 0.7123], ["N", 0.6506, 0.801, 0.6336], ["Si", 0.8661, 0.4213, 0.8419], ["O", 0.4252, 0.0393, 0.7398], ["O", 0.6482, 0.6559, 0.8418], ["O", 0.3963, 0.6918, 0.962], ["Si", 0.2861, 0.693, 0.8528], ["O", 0.0779, 0.8896, 0.6635], ["O", 0.6796, 0.8192, 0.9665], ["Si", 0.0446, 0.2265, 0.7913], ["Si", 0.6456, 0.0646, 0.942], ["Si", 0.5077, 0.6694, 0.7581], ["N", 0.3112, 0.8312, 0.8791], ["Si", 0.1896, 0.5274, 0.761], ["O", 0.4554, 0.9395, 0.6864], ["Si", 0.3768, 0.0043, 0.7062], ["O", 0.8184, 0.543, 0.8458], ["O", 0.9158, 0.394, 0.7274], ["N", 0.6573, 0.2795, 0.7636], ["O", 0.5981, 0.9127, 0.9253], ["O", 0.6401, 0.3378, 0.9662], ["Si", 0.469, 0.4745, 0.9314], ["Si", 0.1541, 0.3199, 0.9304], ["Si", 0.5814, 0.737, 0.8231], ["N", 0.3726, 0.4045, 0.6807], ["O", 0.3199, 0.651, 0.6319], ["Si", 0.6773, 0.9403, 0.7235], ["O", 0.6824, 0.0915, 0.7302], ["O", 0.8142, 0.9463, 0.7394], ["O", 0.5372, 0.8139, 0.7406], ["O", 0.5939, 0.422, 0.8107], ["O", 0.0503, 0.2527, 0.8657], ["Si", 0.6552, 0.5119, 0.8408], ["O", 0.814, 0.4317, 0.6742], ["N", 0.298, 0.1528, 0.6357], ["O", 0.0535, 0.6781, 0.9169], ["O", 0.1513, 0.3286, 0.9652], ["O", 0.8129, 0.6641, 0.6286], ["N", 0.8568, 0.5198, 0.7788], ["O", 0.7934, 0.1313, 0.9626], ["O", 0.0413, 0.9923, 0.965], ["Ti", 0.5359, 0.8591, 0.6625], ["O", 0.1945, 0.9557, 0.9184], ["Si", 0.0634, 0.8556, 0.6986], ["O", 0.0844, 0.4164, 0.6782], ["Si", 0.5061, 0.56, 0.6961], ["O", 0.0437, 0.3575, 0.915], ["O", 0.0549, 0.0267, 0.845], ["Si", 0.3292, 0.2343, 0.6722], ["O", 0.293, 0.2596, 0.8675], ["O", 0.6914, 0.9067, 0.8272], ["O", 0.6782, 0.3431, 0.628], ["O", 0.5656, 0.6445, 0.9226], ["O", 0.0552, 0.1196, 0.7672], ["Si", 0.6676, 0.6553, 0.6436], ["Si", 0.4, 0.9962, 0.8599], ["O", 0.6843, 0.9168, 0.6888], ["Si", 0.1211, 0.0444, 0.6497], ["O", 0.5489, 0.0336, 0.8454], ["Si", 0.984, 0.0628, 0.7353], ["O", 0.1514, 0.1522, 0.6764], ["O", 0.3957, 0.1546, 0.6917], ["O", 0.7344, 0.2931, 0.822], ["O", 0.2133, 0.8714, 0.7085], ["O", 0.1542, 0.8065, 0.9663], ["O", 0.0553, 0.8149, 0.87], ["O", 0.3141, 0.4385, 0.9197], ["N", 0.5038, 0.0436, 0.9634], ["O", 0.5238, 0.575, 0.7313], ["Si", 0.1692, 0.0543, 0.9409], ["O", 0.4846, 0.4715, 0.9658], ["Si", 0.0479, 0.3883, 0.88], ["Si", 0.8048, 0.425, 0.7464], ["O", 0.0084, 0.4861, 0.8232], ["O", 0.6348, 0.1871, 0.9223], ["O", 0.1912, 0.4908, 0.727]]}, "definitions": "The barrier for holes is the channel's valence edge less the insulator's, and that for electrons is the insulator's conduction edge less the channel's. By our own rule, the glass's valence edge passes over one filled level for every 20 anions, which in oxides usually puts it 0.2 to 0.7 eV under the highest, and with nitrogen can put it further. Its conduction edge passes over up to as many empty levels that are spread over fewer than ten atoms.", "notes_on_the_results": {"known_limit": "Against 12 measured cases on GaN and SiC, ten of this method's conduction edges were within about 0.8 eV, as often high as low. MgO's was about 3 eV too low, and that of an oxide of Al and Ti 1.5 eV too high. So a change in the barrier for electrons between insulators was no better than predicting none. "}, "run_times": ["r²SCAN and HSE06 on the channel's crystal (8 atoms): 8 s on 16 vCPUs (Intel Xeon).", "melt, quench and vibrations of the glass with PET-MAD, 6 runs (116 atoms): 2,760 to 3,113 s each on 4 vCPUs (AMD EPYC).", "r²SCAN relaxation of the glass in the DFT code, 6 runs (116 atoms): 142 to 260 s each on 16 vCPUs (AMD EPYC).", "levels of the glass in the DFT code, once with HSE06 and twice with dielectric-dependent PBE0, 6 runs (116 atoms): 180 to 379 s each on 16 vCPUs (AMD EPYC, Intel Xeon).", "melt and quench of the insulator on the channel with PET-MAD, 10 runs (290 atoms): 681 to 2,404 s each on 16 vCPUs (AMD EPYC, Intel Xeon).", "r²SCAN relaxation of the stack in the DFT code, 10 runs (386 atoms): 150 to 489 s each on 16 vCPUs (AMD EPYC, Intel Xeon)."]}